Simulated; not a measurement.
{"fragment": "Al(CH3)3Cl", "formula": "AlC3H9Cl", "face": "W(110)", "about": "Part of a network of reactions for the thermal atomic layer deposition of W on itself. The slab was cut from the crystal at rev-vdW-DF2's lattice (a = 3.172 Å), and is 6.7 Å thick, with its lowest 50% of atoms held. In rev-vdW-DF2's tests of this slab with Cl, CO and an adatom, a finer k-mesh than the energies' moved an energy of adsorption by up to 0.04 eV (2.1%), a wider cell (where the site was the same) by 0.010 eV (0.5%), and more held layers by 0.02 eV (0.8%), where the percentages are of those energies' mean size.", "method": "Plane-wave PAW DFT. rev-vdW-DF2 made the structures and vibrations, from starts that learned potentials proposed, and r²SCAN+rVV10, optB88-vdW and RPBE are single points on those structures. optB88-vdW is close kin to rev-vdW-DF2, so their agreement shows little, and RPBE has no dispersion, so it binds large fragments too weakly. A star marks what is adsorbed. Each fragment is alone in its cell on a clean face, where a film that grows is crowded and rough. Energies are electronic, with no zero-point energy unless they say so. The slab is W64, with its lowest 32 atoms held, in a cell of 1.14 nm² by 25 Å, with a dipole correction. Its k-mesh is 3×3 for structures and 3×3 for energies, which are extrapolated from a Gaussian smearing of 0.2 eV. Each energy had a search for lower electronic states. rev-vdW-DF2's also tested for a magnet, and the other methods have spin only where it found one. Free molecules and solids were relaxed in rev-vdW-DF2 too, in cells and meshes of their own, and each method has one cutoff for them and the slab. Atoms count as bonded within 1.22 times the sum of their covalent radii plus 0.1 Å, and hollows of different stacking aren't told apart. Wavenumbers are with the slab held still, so by the reduced mass the stretch of a bond to one of its atoms is too low, by up to about half where that atom is much the lighter.", "search": "The learned potential PET-MAD relaxed 112 starts, which were made by docking it at random sites. It then tried 96 changes to the lowest. Another learned potential relaxed 144 more starts. DFT relaxed 6 of the proposed structures.", "known_errors": ["Against 9 binding energies of H, O and small molecules on Ru, Rh and Ir, derived from measurements, the mean absolute error was 0.33 eV (29% of the mean size) in rev-vdW-DF2, 0.49 (43%) in r²SCAN+rVV10, 0.33 (29%) in optB88-vdW and 0.29 (25%) in RPBE. In rev-vdW-DF2, all of them were too strong. RPBE's error is mostly that of NH₃ and two alkanes, which it binds too weakly or not at all. In rev-vdW-DF2, 7 differences between them of over 0.2 eV (0.61 on average) were 25% off, and 100% had the right sign. So rev-vdW-DF2 missed our pass mark (0.2 eV and 25%, with differences under 50% off and 85% right in sign). Trends between faces are barely tested. No measured case had a halogen, a precursor or a large ligand, or was on Mo or a compound.", "In all 26 whole reactions that were checked against tabulated enthalpies (of metal halides, carbonyls and RuO₄), all four methods put the way from the gaseous precursor to the film too far uphill, by a mean 1.6 to 1.9 eV a molecule (47% to 57% of the mean size). Their spread doesn't show this error, and how it's shared among the steps is unknown.", "A random 75 early fragments were searched again, about three times as hard and from another seed. In rev-vdW-DF2 that found a state over 0.1 eV lower (3% of a mean formation energy) in 6 of them, by at most 0.8 eV. The larger ones among them had had about 50 to 65 starts on PET-MAD, where later ones have 112."], "first_starts_that_became_something_else_on_PET-MAD": {"Al(CH3)2* + CH3* + Cl*": 38, "Al(CH3)3* + Cl*": 29, "Al(CH3)2Cl* + CH3*": 14, "Al(CH3)* + 2 CH3* + Cl*": 4, "others": 5}, "formation_energy_eV": {"reaction": "Al(solid) + 3 CH4(g) + HCl(g) → Al(CH3)3Cl* + 2 H2(g)", "rev-vdW-DF2": -1.92, "r²SCAN+rVV10": -2.28, "optB88-vdW": -1.98, "RPBE": -0.06, "range": "2.22 eV, 142% of their mean size (0.36 eV without RPBE)", "signs": "agree"}, "in_rev-vdW-DF2": {"bonded": "Al to 3 W; C to 2 W; H to 1 W; C to 1 W; Cl to 3 W", "bonds_to_the_slab_Å": {"Al1–W(s)": [2.67, 2.81, 2.88], "C2–W(s)": [2.34, 2.42], "H5–W(s)": [2.01], "C6–W(s)": [2.55], "Cl14–W(s)": [2.55, 2.58, 2.65]}, "own_bonds_Å": {"C2–H5": 1.17, "Al1–C6": 2.04, "Al1–C10": 1.97}, "bader_charge_e": -0.76, "bader_charges_e": {"Al1": 1.81, "C2": -0.49, "C6": -0.76, "C10": -0.7, "Cl14": -0.64}, "work_function_eV": {"clean": 5.02, "with_it": 4.45}, "d_band_centre_of_the_bonded_atoms_when_clean_eV": 0.0, "largest_move_of_a_slab_atom_Å": 0.12, "wavenumbers_cm-1": "71 80 108 110 116 135 139 144 155 203 223 237 256 279 337 403 461 496 615 626 641 649 679 767 1173 1182 1256 1311 1321 1368 1398 1405 1457 2265 2740 2869 2916 2930 2949 2984 3003 3012", "poses_and_their_eV_above_it_on_the_structures_mesh": [["Al to 3 W; C to 2 W; H to 1 W; C to 1 W; Cl to 3 W", 0.0], ["C to 3 W; H to 1 W (×2); Cl to 1 W", 1.24], ["C to 1 W; Cl to 3 W", 1.35]], "structure_Å": "Al1 0.00 0.00 2.30; C2 -2.50 0.94 2.02; H3 -2.23 1.83 2.60; H4 -2.42 0.06 2.68; H5 -3.66 1.07 2.03; C6 -0.11 -2.01 2.64; H7 -0.24 -2.96 2.07; H8 0.83 -2.16 3.21; H9 -0.96 -2.02 3.34; C10 0.20 0.87 4.05; H11 -0.66 0.65 4.71; H12 0.28 1.96 3.94; H13 1.11 0.52 4.56; Cl14 2.92 0.00 1.97; W(s) -0.28 -1.74 0.11; W(s) -1.19 0.88 0.08; W(s) 1.55 0.92 0.04; W(s) -3.90 0.90 0.04; W(s) 2.54 -1.74 0.02; W(s) 4.37 0.88 0.03"}, "doubts": ["Some of these results are doubtful; see the notes after them."], "notes_on_the_results": {"doubts": ["It is 1.35 eV higher in rev-vdW-DF2 in the lowest pose found with no bond past the usual limit.", "In DFT 2 of its 6 starts didn't stay whole, and the lowest of those became Al(CH3)2* + CH3* + Cl*, so this minimum may be a high and short-lived one, whose energy is no guide to how strongly the face binds it."]}, "run_times": ["a search for a fragment's poses with the learned potential PET-MAD (78 atoms): 662 s on 16 vCPUs (AMD EPYC).", "relaxations with a learned potential, and not DFT (78 atoms): 28 s on one shared H100.", "rev-vdW-DF2 relaxation of a slab, 7 runs (64 to 78 atoms): 78 to 1,663 s each on 16 vCPUs (AMD EPYC, Intel Xeon).", "rev-vdW-DF2 single point on a slab, with a search for lower electronic states, 3 runs (64 to 78 atoms): 122 to 352 s each on 16 vCPUs (AMD EPYC, Intel Xeon).", "r²SCAN+rVV10 single point on a slab, with a search for lower electronic states, 2 runs (64 to 78 atoms): 151 to 238 s each on 16 vCPUs (AMD EPYC).", "optB88-vdW single point on a slab, with a search for lower electronic states, 2 runs (64 to 78 atoms): 45 to 66 s each on 16 vCPUs (AMD EPYC, Intel Xeon).", "RPBE single point on a slab, with a search for lower electronic states, 2 runs (64 to 78 atoms): 29 to 357 s each on 16 vCPUs (AMD EPYC, Intel Xeon).", "rev-vdW-DF2 force constants of an adsorbate by finite differences in the DFT code, 3 runs (78 atoms): 1,249 to 1,951 s each on 16 vCPUs (AMD EPYC, Intel Xeon)."]}